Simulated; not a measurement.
{"formula": "RbCmSe4", "space_group": "P4/nbm", "property": "relaxed structure and formation energy", "method": {"name": "r²SCAN+rVV10", "program": "dft", "known_error": "On compounds of Pa to Cm in our tests, with or without rVV10, it missed over 50 measured formation enthalpies by 0.07 to 0.08 eV per atom and 147 volumes by 2.2% on average."}, "notes": ["DFT took every step of the relaxation. No distortion of lower symmetry was looked for, except any that an order of spins or orbitals brings, so the crystal may be unstable against one.", "The values with spin–orbit coupling rest on a further run, with no atom moved and the spins started along c. All the others leave it out. With Pa to Cm we haven't tested the coupling's effect on the formation energy against measurement, and it can differ much between functionals and between programs.", "The hull is built from a list of measured and predicted phases of these elements, in the same method. Most of those were relaxed by a learned potential and then loosely by DFT, which in a few left the potential's cell as it was.", "In our tests the cohesive energies of Th to Cm missed by up to 1 eV per atom.", "The density takes Cm's mass number as 247.", "Our list of phases has no other structure of this formula, so none was compared.", "Nearly all the compounds of Cm from which the hull is built are copies of like elements' compounds, so a missing competing phase is likelier than usual.", "Curium has no stable isotope, so this crystal is radioactive.", "r²SCAN+rVV10 can choose the wrong magnetic order, or give one to a crystal that really has none."], "caution": "Some of these results are doubtful; see the notes after them.", "structure": {"origin_choice": 2, "cell": {"a": 6.319, "c": 8.538}, "sites": [["Rb", "2a", 0.25, 0.25, 0], ["Cm", "2b", 0.25, 0.25, 0.5], ["Se", "8m", 0.1157, 0.8843, 0.2955]], "relaxed_in": "r²SCAN+rVV10", "before_relaxation": {"source": "a guess, made by putting other elements into another crystal's structure, with its cell estimated from like compounds, by learned potentials and a fit to DFT's volumes", "space_group": "P4/nbm", "origin_choice": 2, "cell": {"a": 6.325, "c": 8.694}, "sites": [["Rb", "2a", 0.25, 0.25, 0], ["Cm", "2b", 0.25, 0.25, 0.5], ["Se", "8m", 0.1152, 0.8848, 0.3004]]}}, "values": {"formation_energy_eV_per_atom": -1.316, "energy_above_hull_meV_per_atom": 0, "cohesive_energy_eV_per_atom": 3.95, "band_gap_eV": 0.92, "gap_is_direct": false, "least_direct_gap_eV": 1.67, "density_g_per_cm3": 6.32, "volume_Å3_per_atom": 28.41, "magnetic_order": "antiferromagnetic", "kind_of_order_is_decided_in_this_method": true, "net_moment_μB_per_formula_unit": 0.0, "formation_energy_with_spin_orbit_eV_per_atom": -1.303, "band_gap_with_spin_orbit_eV": 0.87, "dimensions_of_bonding": 3, "is_polar": false, "nearest_neighbours_Å": {"Se–Se": 2.4, "Cm–Se": 3.02, "Rb–Se": 3.52}, "neighbours": {"Rb": "8 Se at 3.52 Å", "Cm": "8 Se at 3.02 Å [CmSe₈ square antiprism]", "Se": "1 Se at 2.40 Å, 2 Cm at 3.02 Å and 2 Rb at 3.52 Å"}, "lowest_mixture_of_other_formulas": [{"formula": "Rb2Se5", "space_group": "P2_12_12_1", "share_of_atoms": 0.486, "formation_energy_eV_per_atom": -0.71, "structure_is_from": "the Materials Project"}, {"formula": "Cm10Se19", "space_group": "P4_2/n", "share_of_atoms": 0.403, "formation_energy_eV_per_atom": -1.839, "structure_is_by_analogy": true}, {"formula": "RbCmSe2", "space_group": "R-3m", "share_of_atoms": 0.111, "formation_energy_eV_per_atom": -1.934, "structure_is_by_analogy": true}], "energy_above_that_mixture_meV_per_atom": -15}, "notes_on_the_results": {"notes": ["Through its 8 Se, Cm shares edges with 4 Cm. That count leaves out Rb.", "The formation energy is relative to bcc Rb, antiferromagnetic distorted double hcp Cm and trigonal Se.", "The relaxed crystal is itself among the listed phases, one built by analogy with a form of RbGdTe₄.", "The band gap is indirect, from Γ to a point near k = (0.27, 0.27, 0.03). The least direct gap lies at a point near k = (0.26, 0.26, 0.03). Here k is in the reciprocal axes of the conventional cell.", "At its size, the gap in r²SCAN+rVV10 is typically 20 to 40% too narrow, by our tests, and can be under half the real one."]}, "run_times": {"relaxation_and_ground_state": ["r²SCAN+rVV10 single point, 5 runs (12 atoms, spin-polarised): from 58 s (64 k-points, light settings) to 4.1 min (108 k-points) on 4 vCPUs (Intel Xeon), summing to 11 min.", "r²SCAN+rVV10 single point, 7 runs (spin-polarised): from 28 s to 75 s (both of those: 24 atoms, 32 k-points, light settings) on 16 vCPUs (Intel Xeon), summing to 5.6 min.", "r²SCAN+rVV10 relaxation (12 atoms, 64 k-points, spin-polarised, 6 steps): 2.0 min on 16 vCPUs (Intel Xeon).", "r²SCAN+rVV10 single point with band energies, 4 runs (12 atoms, spin-polarised): from 42 s (36 k-points, bands at 13 k-points) to 1.9 min (108 k-points, bands at 62 k-points) on 16 vCPUs (Intel Xeon), summing to 4.7 min.", "r²SCAN+rVV10+SOC single point with band energies (12 atoms, 36 k-points, bands at 13 k-points): 4.0 min on 16 vCPUs (Intel Xeon).", "Together these used 5.1 vCPU-hours."]}}